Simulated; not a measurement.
{"material": "amorphous Zr₇₅Lu₁₆Y₉ oxide", "family": "amorphous high-κ oxides", "design": {"base": "Zr", "second": "Lu", "second_percent": 16, "third": "Y", "third_percent": 9, "fourth": null, "fourth_percent": 0, "nitrogen": 0}, "nominal_atomic_percent": {"Lu": 5.57, "O": 65.22, "Y": 3.13, "Zr": 26.09}, "method": "One cell of this glass, which learned potentials quenched from the melt and DFT then relaxed. One cell's values scatter about the glass's. Springs kept the hot anions from pairing. So fast a quench leaves more disorder than a real glass has, and the composition may really crystallise or unmix. VASP then calculated the cells in r²SCAN+rVV10 at one k-point, without spin. A cell counts as relaxed if no force is over 0.15 eV/Å. A learned potential proposes how the ions follow a strain or a field, and directions in which it slides are pinned. That can leave one cell's modulus a fifth too high. The moduli are Voigt's averages, an upper bound. Neighbours are counted within 1.32 times the cation's usual distance to its three nearest anions, and their means are over the cations. The mean bond length averages each kind of bond's median. The formation energy is from the elements' crystals and molecules, whose runs had their own cutoff and k-meshes, with no correction. The electrons' responses are plain r²SCAN's. The spectrum is of independent electrons on a finer mesh, with the empty bands raised by HSE06's shift. Tauc's line is fitted where α is 30,000 to 200,000 per cm, and no gap is given where it ends well below the cells' lowest transitions. The index is at 633 nm, from ε∞ in a finite field, with that spectrum's dispersion.", "check_against_measurements": {"summary": "Against measurements on dense films and bulk glasses of oxides and oxynitrides, this method's mean error, and its root-mean-square error in a change, were: density 1% low and 5% (45 cases); Young's modulus 18% low and 21% (29 cases); index 1% high and 3% (34 cases); dielectric constant κ 3% low and 37% (76 cases); Tauc gap 13% low and 23% (31 cases, and 1 with no value). Over amorphous materials of all sorts, they were 1% high and 2% for 50 bond lengths, and 1% high and 13% for 53 coordination numbers. No formation energy or thermal conductivity was compared.", "properties": {"density": {"bar": "met", "least_change_taken_as_resolved": "12%"}, "Young's modulus": {"bar": "missed, with an error in a change of 21% (23% among films), against a bar of 11% and 64% for predicting no change", "least_change_taken_as_resolved": "26%"}, "refractive index": {"bar": "missed, with an error in a change of 4.1% among films, against a bar of 3.5% and 19% for predicting no change", "least_change_taken_as_resolved": "7%"}, "dielectric constant κ": {"bar": "missed, with an error in a change of 37% (45% among films), against a bar of 15% and 90% for predicting no change", "least_change_taken_as_resolved": "57%"}, "Tauc gap": {"bar": "missed, with an error in a change of 23%, against a bar of 9% and 39% for predicting no change", "least_change_taken_as_resolved": "26%"}, "mean bond length": {"bar": "missed, with an error in a change of 2.7% among films, against a bar of 2% and 22% for predicting no change", "least_change_taken_as_resolved": "4%"}, "mean coordination number": {"bar": "missed, with an error in a change of 13% (15% among films), against a bar of 10% and 69% for predicting no change", "least_change_taken_as_resolved": "17%"}}}, "known_limit": "In the comparison with measurements, five of nine films with much La or Zr had a calculated κ of 1.6 to 1.8 times the measured one, though two of LaLuO₃ had a third too little. So a rise in κ that comes from adding either may not be real.", "atoms_in_the_cell": {"Lu": 6, "O": 64, "Y": 2, "Zr": 26}, "density_g_per_cm3": 5.932, "youngs_modulus_gpa": 131.677, "mean_coordination": 6.294, "mean_bond_length_angstrom": 2.152, "formation_energy_ev_per_atom": -3.687, "static_dielectric_constant": 20.688, "refractive_index": 2.109, "tauc_gap_ev": 5.293, "bulk_modulus_gpa": 116.998, "shear_modulus_gpa": 50.166, "electronic_dielectric_constant": 4.303, "hse06_gap_between_levels_at_gamma_ev": 5.047, "failures": [], "structure_from_the_learned_potential": {"cubic_cell_side_angstrom": 10.896, "positions_angstrom": {"Lu": [[9.784, 0.014, 3.22], [8.446, 7.326, 8.665], [2.88, 2.012, 8.393], [0.145, 7.806, 1.26], [5.612, 9.251, 8.476], [2.94, 8.059, 6.488]], "O": [[3.63, 7.281, 1.505], [1.45, 8.309, 10.511], [3.141, 1.4, 1.588], [2.681, 4.037, 7.181], [4.669, 2.363, 9.911], [0.915, 1.917, 7.665], [8.191, 5.729, 7.001], [8.987, 4.045, 4.536], [1.498, 4.995, 9.574], [4.622, 9.785, 1.42], [1.187, 5.901, 0.884], [5.996, 0.069, 9.785], [4.332, 8.209, 9.892], [1.014, 6.656, 5.862], [9.577, 3.874, 1.383], [1.586, 9.855, 1.88], [9.078, 6.634, 1.989], [3.898, 4.211, 1.336], [6.956, 3.627, 0.731], [6.886, 8.02, 7.221], [6.165, 3.517, 3.376], [4.598, 10.072, 3.987], [6.916, 6.684, 4.305], [7.872, 2.543, 7.063], [10.828, 10.709, 10.067], [4.834, 2.14, 7.205], [4.211, 5.528, 9.596], [1.539, 7.332, 3.079], [6.098, 4.29, 5.935], [0.438, 4.884, 3.955], [10.526, 6.977, 8.259], [8.59, 5.57, 9.871], [7.035, 8.493, 10.103], [7.927, 9.817, 4.117], [6.214, 6.056, 0.636], [4.299, 6.309, 6.102], [1.253, 3.546, 1.973], [9.848, 3.324, 9.579], [6.422, 0.976, 4.68], [2.861, 0.273, 10.011], [1.227, 2.292, 10.25], [2.795, 0.744, 6.542], [6.655, 8.543, 2.227], [5.834, 1.305, 1.809], [0.308, 1.572, 4.386], [1.114, 9.47, 7.147], [9.676, 8.35, 10.604], [8.615, 1.881, 3.321], [2.244, 7.205, 8.313], [4.013, 2.199, 4.665], [6.478, 0.052, 7.199], [3.47, 4.555, 3.926], [2.282, 9.133, 4.685], [10.476, 4.461, 7.093], [10.154, 8.789, 2.935], [8.213, 10.63, 1.419], [9.09, 9.356, 8.36], [4.351, 9.501, 6.821], [9.422, 7.42, 5.086], [9.824, 0.643, 7.138], [10.416, 10.062, 5.123], [10.605, 1.342, 1.634], [8.355, 1.105, 9.768], [6.685, 3.761, 9.017]], "Y": [[8.382, 10.09, 6.396], [8.207, 1.965, 1.093]], "Zr": [[6.32, 6.36, 6.083], [0.809, 0.516, 6.159], [8.499, 4.119, 8.205], [1.428, 0.676, 0.673], [1.26, 5.482, 7.676], [4.683, 0.395, 5.833], [0.416, 8.292, 4.644], [8.214, 7.868, 3.353], [8.469, 9.954, 10.401], [4.509, 0.589, 0.202], [9.965, 5.505, 5.478], [5.209, 4.259, 10.639], [7.294, 2.832, 4.806], [5.476, 7.919, 0.629], [3.096, 8.969, 2.759], [4.417, 2.814, 2.756], [2.752, 6.736, 10.289], [2.09, 5.326, 2.69], [6.397, 1.762, 8.469], [6.277, 10.511, 2.958], [10.504, 3.077, 3.242], [0.443, 3.988, 0.1], [4.106, 3.978, 5.785], [8.094, 5.296, 0.837], [0.352, 8.737, 8.872], [10.338, 1.434, 8.937]]}}, "structure_relaxed_by_dft": {"cubic_cell_side_angstrom": 10.898, "positions_angstrom": {"Lu": [[9.82, 0.013, 3.186], [8.454, 7.332, 8.656], [2.88, 2.024, 8.403], [0.1, 7.769, 1.255], [5.604, 9.242, 8.482], [2.915, 8.06, 6.482]], "O": [[3.629, 7.27, 1.521], [1.447, 8.324, 10.542], [3.148, 1.381, 1.588], [2.679, 4.031, 7.202], [4.696, 2.342, 9.919], [0.907, 1.924, 7.653], [8.189, 5.732, 6.997], [8.999, 4.042, 4.55], [1.493, 4.998, 9.582], [4.616, 9.777, 1.426], [1.189, 5.892, 0.889], [6.048, 0.04, 9.83], [4.315, 8.216, 9.912], [1.01, 6.667, 5.874], [9.586, 3.886, 1.393], [1.544, 9.884, 1.914], [9.072, 6.622, 1.996], [3.91, 4.202, 1.338], [6.964, 3.619, 0.72], [6.883, 8.024, 7.208], [6.173, 3.489, 3.373], [4.598, 10.086, 3.993], [6.862, 6.715, 4.291], [7.871, 2.558, 7.081], [10.855, 10.724, 10.049], [4.844, 2.165, 7.205], [4.211, 5.538, 9.605], [1.545, 7.348, 3.081], [6.1, 4.298, 5.91], [0.439, 4.907, 3.958], [10.538, 6.991, 8.259], [8.598, 5.569, 9.874], [7.024, 8.456, 10.102], [7.936, 9.811, 4.107], [6.202, 6.042, 0.641], [4.282, 6.297, 6.135], [1.274, 3.556, 1.989], [9.854, 3.312, 9.592], [6.456, 0.957, 4.695], [2.878, 0.263, 10.005], [1.259, 2.301, 10.245], [2.802, 0.742, 6.556], [6.668, 8.556, 2.205], [5.842, 1.294, 1.806], [0.334, 1.571, 4.369], [1.121, 9.486, 7.161], [9.66, 8.365, 10.585], [8.637, 1.882, 3.319], [2.238, 7.221, 8.329], [4.015, 2.182, 4.669], [6.465, 0.063, 7.221], [3.474, 4.529, 3.934], [2.259, 9.154, 4.686], [10.481, 4.468, 7.117], [10.138, 8.774, 2.933], [8.239, 10.637, 1.405], [9.094, 9.386, 8.354], [4.351, 9.494, 6.808], [9.415, 7.406, 5.077], [9.815, 0.661, 7.101], [10.419, 10.06, 5.121], [10.62, 1.373, 1.595], [8.352, 1.113, 9.748], [6.678, 3.779, 9.013]], "Y": [[8.367, 10.113, 6.379], [8.229, 1.969, 1.087]], "Zr": [[6.303, 6.361, 6.084], [0.811, 0.517, 6.147], [8.514, 4.132, 8.217], [1.428, 0.652, 0.641], [1.269, 5.485, 7.69], [4.688, 0.399, 5.843], [0.396, 8.287, 4.631], [8.199, 7.864, 3.353], [8.418, 9.962, 10.383], [4.523, 0.58, 0.21], [9.978, 5.502, 5.489], [5.218, 4.262, 10.64], [7.316, 2.826, 4.801], [5.47, 7.908, 0.644], [3.072, 8.986, 2.764], [4.406, 2.797, 2.76], [2.746, 6.75, 10.301], [2.115, 5.337, 2.698], [6.408, 1.77, 8.486], [6.28, 10.515, 2.962], [10.523, 3.091, 3.245], [0.456, 3.978, 0.114], [4.109, 3.957, 5.804], [8.09, 5.293, 0.838], [0.357, 8.755, 8.884], [10.333, 1.431, 8.914]]}}, "run_times": ["melt and quench on the learned potential PET-MAD-S 1.6 (with VASP's single points, to correct its pressure), 6 runs (98 to 103 atoms): 7,264 to 11,682 s each on 4 vCPUs (AMD EPYC).", "r²SCAN+rVV10 relaxation in VASP, 6 runs (98 to 103 atoms): 405 to 1,722 s each on 16 vCPUs (AMD EPYC, Intel Xeon).", "r²SCAN response to a field in VASP, 4 runs (98 to 103 atoms): 1,251 to 2,973 s each on 16 vCPUs (AMD EPYC, Intel Xeon).", "r²SCAN+rVV10 force constants in VASP, 4 runs (98 to 103 atoms): 623 to 957 s each on 16 vCPUs (AMD EPYC, Intel Xeon).", "r²SCAN+rVV10 elastic constants in VASP, 6 runs (98 to 103 atoms): 1,071 to 1,890 s each on 16 vCPUs (AMD EPYC, Intel Xeon).", "HSE06 levels in VASP, 4 runs (98 to 103 atoms): 281 to 593 s each on 16 vCPUs (AMD EPYC, Intel Xeon).", "r²SCAN optical spectrum in VASP, 4 runs (98 to 103 atoms): 918 to 1,207 s each on 16 vCPUs (AMD EPYC, Intel Xeon)."]}